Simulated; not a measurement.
{"formula": "Sr3Ga4Sn4", "space_group": "Immm", "property": "optical response and colour of a metal", "method": {"name": "r²SCAN", "program": "dft", "known_error": "In our tests on 21 metals, its reflectance near 633 nm missed the measured one by 4 percentage points in the median, but by 19 to 28 in copper, TiN and AuAl₂, and in an earlier test by 38 in VN."}, "notes": ["The spectrum is that of independent particles, without local fields or spin–orbit coupling. The free electrons' damping isn't calculated, but taken as 0.1 eV. The transitions between bands are smeared by 0.1 eV, and their lifetimes, which would smooth peaks and dips, are left out.", "A reflectance is a flat surface's at normal incidence, and the colour is that of its mirror reflection in daylight. They and ε are means over polarisations. The film is free-standing and has that mean ε, and the sunlight is AM1.5G. The sphere is far smaller than the wavelength, and a value for a range is a mean over photon energy. The dip is the lowest clear local minimum from 390 to 750 nm, and its place is only rough.", "The lowest plasmon is taken as the first energy at which ε₁ rises through zero with an ε₂ under 2, or under 5 if that zero is sharp. The strongest peak of energy loss can lie far higher. Over 8 eV ε₁ often grazes zero, so the plasmon can be many eV wide, and another zero could have counted. Its energy hasn't been tested against measurement."], "values": {"unscreened_plasma_energy_of_free_electrons_eV": 4.03, "least_unscreened_plasma_energy_over_polarisations_eV": 1.27, "polarisation_of_plasmon_and_onset": "along a", "lowest_plasmon_eV": 11.92, "interband_onset_eV": null, "reflectance_percent": {"450 nm": 54, "550 nm": 51, "633 nm": 49, "650 nm": 48}, "permittivity_at_633_nm": {"ε1": 7.4, "ε2": 21}, "dip_in_reflectance": {"wavelength_nm": 690, "reflectance_percent": 47}, "interband_ε2": {"0.5 eV": 43, "0.75 eV": 25, "1 eV": 22, "1.25 eV": 16, "1.5 eV": 15, "2 eV": 21, "3 eV": 16, "5 eV": 5.8}, "colour_CIELAB": {"L*": 77, "a*": -1, "b*": -3, "C*": 3}, "sunlight_absorbed_by_an_opaque_piece_percent": 43, "daylight_through_a_10_nm_film_percent": 21, "width_of_hyperbolic_range_eV": 0.0, "absorption_of_a_small_sphere_in_water_um2_per_um3": {"400 to 700 nm": 14, "700 to 1350 nm": 7.0}, "mean_interband_ε2_from_800_to_2500_nm": 22}, "structure": {"cell": {"a": 4.647, "b": 5.064, "c": 26.09}, "sites": [["Sr", "2a", 0, 0, 0], ["Sr", "4j", 0.5, 0, 0.1429], ["Ga", "4i", 0, 0, 0.454], ["Ga", "4j", 0.5, 0, 0.3026], ["Sn", "4i", 0, 0, 0.2474], ["Sn", "4j", 0.5, 0, 0.4039]], "relaxed_in": "r²SCAN", "starting_structure": "a calculated one from the Alexandria database"}, "ground_state": {"method": "r²SCAN", "program": "dft", "energy_above_hull_meV_per_atom": 87, "magnetic_order": "none"}, "notes_on_the_results": {"notes": ["The free electrons' plasma energy is 4.03 eV (5.0 along a, 4.7 along b and 1.3 along c). The plasmon is given for light polarised along a, where the crystal conducts best. That polarisation's ε₁ first rises through zero at 1.37 eV, but with an ε₂ of 14 that is too damped to count as a plasmon. The lowest zero that is sharp, or has little loss, is the plasmon at 11.92 eV.", "Up to 8 eV, the mean ε₂ of the transitions between bands has a local peak of 22 at 2.1 eV. For light polarised along a, the ε₂ of the transitions between bands is already over 1 at 0.3 eV, the lowest energy that is looked at, so no onset is given. A clear window, in which it stays under 1 just above the plasmon, is looked for only where the plasmon lies under 5 eV.", "At 633 nm, by axis, ε is 7.4 + 28i along a, 1.5 + 10i along b and 13 + 24i along c. Depending on the polarisation, it reflects 55% along a, 40% along b and 52% along c, a contrast of 15 points.", "The absorption of a small sphere of it in water has no strong, clear peak between 0.5 and 5 eV, but rises to 85 μm² per μm³ by 5 eV. The sphere's plasmon needs ε₁ near −3.5 and a small ε₂.", "From 0.3 eV, the lowest energy that is looked at, to 1.83 eV, ε₁ is negative for one polarisation and positive for another, and that is the widest of several such stretches. But to count as hyperbolic it has to be larger in size than ε₂ in both, and no such range is 0.05 eV wide. Within that stretch it comes nearest at 0.76 eV, where ε is −30 + 33i along a, −45 + 24i along b and 20 + 28i along c."]}, "run_times": {"this_property": ["r²SCAN single point with independent-particle optics (11 atoms, 200 k-points, 170 bands, k·p interpolation between the k-points): 3.5 min on 4 vCPUs (AMD EPYC)."]}}